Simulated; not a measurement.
{"material": "Pm-3m Ni₃Si(111) on P6/mmm ScB₂(0001)", "family": "joints between two conductors", "design": {"substrate": "ScB2", "film": "Ni3Si", "fit": 1}, "method": "One abrupt interface between two stoichiometric slabs in vacuum, at 0 K, with the film strained to the substrate. Indices are on the axes of each space group's standard setting. Each crystal was relaxed beforehand in r²SCAN+rVV10 in VASP. The learned potential PET-MAD ranked its faces and endings, and with D3 chose the arrangement, and but for magnetic metals and some other magnets set the film's thinning and inner displacements and each slab's far face, which DFT holds as they are. r²SCAN+rVV10 in our DFT code (PAW, 480 eV, dipole correction) relaxed up to 6 Å on each side of the interface, and the same atoms of each slab alone, for up to three pairs of endings. The values are those of the pair with the highest work of separation less the cost of its two cuts, which is the potential's less what the bare slabs gain in DFT.", "check_against_measurements": {"summary": "The works were compared with published values for 30 pairs. The 6 pairs of solid elements, whose values rest on estimated surface energies, were 0.27 J/m² off (root mean square), but the 24 of a metal on a carbide, nitride or boride, mostly measured as liquid drops and then raised by 28% (the median by which the solid metals' calculated surface energies exceed their liquids' measured surface tensions), were 1.3 J/m² too high on average, and their differences hardly beat predicting none (1.15 against 1.26 J/m²). The work functions of 41 faces, nearly all of elements, were 0.31 eV off, and 0.11 eV too low on average. Works between other compounds, and the distance, are unchecked. About a fifth of the library was added after this comparison: most of its magnets, ordered alloys and semimetals, every crystal of over 24 atoms, and those with Pr, Nd or a noble gas.", "properties": {"work of separation": {"bar": "missed, with an error in a change of 1.18 J/m², against a bar of 0.45 and 1.44 for predicting no change", "least_change_taken_as_resolved": "1.45 J/m²"}, "contact potential": {"bar": "missed, with an error in a change of 0.41 eV, against a bar of 0.30 and 0.82 for predicting no change", "least_change_taken_as_resolved": "0.45 eV"}}}, "warnings": ["Nothing tests how far the two crystals would react in time, or whether this interface could be grown. Other faces, endings or oxygen contents can give very different values."], "substrate": {"formula": "ScB2", "space_group": "P6/mmm", "lattice_lengths_A": [3.143, 3.143, 3.53], "face": "(0001)", "cells_in_the_ending": 1, "outer_planes_before_relaxing": "B₂, Sc at 1.8 Å", "on_the_relaxed_bare_face": "each element's outermost atom lies at a depth of 0.0 Å for B and 1.6 Å for Sc", "bare_work_function_eV": 5.66}, "film": {"formula": "Ni3Si", "space_group": "Pm-3m", "lattice_lengths_A": [3.458, 3.458, 3.458], "face": "(111)", "cells_in_the_ending": 1, "outer_planes_before_relaxing": "Ni₃Si, Ni₃Si at 2.0 Å", "on_the_relaxed_bare_face": "each element's outermost atom lies at a depth of 0.0 Å for Si and 0.0 Å for Ni", "note": "The lattice lengths are the unstrained crystal's, and the bare levels the strained film's.", "bare_work_function_eV": 5.24}, "fit": "3 cells of Ni₃Si(111) on 7 of ScB₂(0001), with [11-2] along [5-4-10], in 59.9 Å² and 156 atoms; the film is strained by −1.8% and −1.8% in the plane and +1.3% along its normal", "values": {"work_of_separation_J_per_m2": 4.71, "shortest_distance_across_A": 1.97, "contact_potential_eV": -0.42}, "standard_errors": {}, "definitions": {"work_of_separation_J_per_m2": "The energy to part the interface into two relaxed slabs, with the film still strained.", "shortest_distance_across_A": "The shortest distance between an atom of the substrate and one of the film.", "contact_potential_eV": "The film's work function less the substrate's, on the bare faces that join."}, "search": ["the learned potential PET-MAD, with D3's dispersion, relaxed 32 placings of 2 pairs of endings, and has a work of separation of 4.93 J/m² for this one", "ScB₂ ends, before relaxing and in one cell of its face, in B₂, Sc at 1.8 Å", "Ni₃Si ends, before relaxing and in one cell of its face, in Ni₃Si, Ni₃Si at 2.0 Å"], "other_endings": ["in the same DFT with ScB₂ ending in Sc, B₂ at 1.8 Å, which ranks 0.58 J/m² behind: contact potential +1.20 eV and work of separation 4.15 J/m², with a bare work function of 4.04 eV for ScB₂ and Ni–Sc nearest across (its joined cell's furthest atom, of Si, moved 0.31 Å)"], "bonding": "shortest distance across 1.97 Å (Ni–B, the film's atom first); contacts within 1.17 times their covalent radii and 0.7 Å of both atoms' shortest: Ni–B 40.1 per nm² at 1.97–2.40 Å, Si–B 6.7 per nm² at 2.16–2.19 Å", "structure": {"cell_A": [[-1.572, 8.167, 0.0], [-6.287, -5.444, 0.0], [0.0, 0.0, 38.4]], "symbols": "Sc B B Sc B B Sc B B Sc B B Sc B B Sc B B Sc B B Sc B B Sc B B Sc B B Sc B B Sc B B Sc B B Sc B B Sc B B Sc B B Sc B B Sc B B Sc B B Sc B B Sc B B Sc B B Sc B B Sc B B Sc B B Sc B B Sc B B Sc B B Ni Ni Ni Si Ni Ni Ni Si Ni Ni Ni Si Ni Ni Ni Si Ni Ni Ni Si Ni Ni Ni Si Ni Ni Ni Si Ni Ni Ni Si Ni Ni Ni Si Ni Ni Ni Si Ni Ni Ni Si Ni Ni Ni Si Ni Ni Ni Si Ni Ni Ni Si Ni Ni Ni Si Ni Ni Ni Si Ni Ni Ni Si Ni Ni Ni Si", "substrate_atoms": 84, "positions_from_the_learned_potential_A": [[-4.72, -2.72, 7.12], [-4.72, -0.91, 8.83], [-3.15, -1.82, 8.83], [-4.72, -2.72, 10.62], [-4.71, -0.91, 12.37], [-3.14, -1.81, 12.37], [-4.71, -2.72, 14.14], [-4.71, -0.91, 15.9], [-3.14, -1.82, 15.89], [-4.71, -2.72, 17.66], [-4.69, -0.87, 19.49], [-3.14, -1.86, 19.38], [-6.29, 0.0, 7.12], [-6.29, 1.81, 8.83], [-4.72, 0.91, 8.83], [-6.29, 0.0, 10.62], [-6.29, 1.81, 12.37], [-4.71, 0.91, 12.37], [-6.29, -0.0, 14.14], [-6.29, 1.81, 15.9], [-4.71, 0.9, 15.89], [-6.29, 0.0, 17.66], [-6.27, 1.78, 19.47], [-4.72, 0.91, 19.23], [-3.15, 0.0, 7.12], [-3.15, 1.81, 8.83], [-1.57, 0.91, 8.83], [-3.14, 0.0, 10.62], [-3.14, 1.81, 12.37], [-1.57, 0.91, 12.37], [-3.14, -0.0, 14.14], [-3.14, 1.81, 15.9], [-1.57, 0.91, 15.9], [-3.14, -0.0, 17.67], [-3.17, 1.82, 19.47], [-1.52, 0.91, 19.48], [-4.72, 2.73, 7.12], [-4.72, 4.54, 8.83], [-3.15, 3.63, 8.83], [-4.72, 2.72, 10.62], [-4.71, 4.54, 12.37], [-3.14, 3.63, 12.37], [-4.71, 2.72, 14.14], [-4.71, 4.53, 15.89], [-3.14, 3.63, 15.89], [-4.71, 2.72, 17.65], [-4.7, 4.52, 19.36], [-3.12, 3.63, 19.36], [-0.01, 0.0, 7.12], [-6.29, -3.63, 8.83], [-6.29, 3.63, 8.83], [-0.0, 0.0, 10.62], [-6.29, -3.63, 12.37], [-6.29, 3.63, 12.37], [0.0, 0.0, 14.14], [-6.28, -3.63, 15.89], [-6.28, 3.63, 15.9], [-1.58, 8.16, 17.65], [-6.28, -3.64, 19.22], [-6.31, 3.66, 19.47], [-1.58, 2.73, 7.12], [-1.58, 4.54, 8.83], [-6.29, -1.82, 8.83], [-1.57, 2.72, 10.62], [-1.57, 4.54, 12.37], [-6.29, -1.81, 12.37], [-1.57, 2.72, 14.14], [-1.57, 4.54, 15.89], [-6.28, -1.82, 15.9], [-1.57, 2.73, 17.66], [-1.57, 4.58, 19.35], [-6.32, -1.86, 19.47], [-3.15, 5.45, 7.12], [-1.58, -0.91, 8.83], [-1.57, 6.35, 8.83], [-3.14, 5.45, 10.62], [-1.57, -0.91, 12.37], [-1.57, 6.35, 12.37], [-3.14, 5.44, 14.14], [-1.57, -0.91, 15.89], [-1.57, 6.35, 15.89], [-3.15, 5.45, 17.65], [-1.6, -0.92, 19.39], [-1.59, 6.36, 19.35], [-5.01, 2.22, 31.28], [-7.35, 1.77, 31.27], [-5.79, -0.03, 31.28], [-1.86, 4.95, 31.28], [-2.91, 4.04, 29.27], [-6.84, -0.95, 29.27], [-2.12, 6.31, 29.27], [-6.05, 1.32, 29.31], [-7.1, 0.41, 27.27], [-3.17, 5.4, 27.27], [-6.31, 2.67, 27.27], [-0.81, -0.5, 27.27], [-4.99, 2.22, 25.29], [-7.36, 1.76, 25.25], [-5.79, -0.05, 25.26], [-1.86, 4.95, 25.27], [-2.93, 4.05, 23.13], [-6.86, -0.94, 23.24], [-2.16, 6.29, 23.22], [-6.05, 1.31, 23.25], [-7.09, 0.47, 21.2], [-3.13, 5.42, 20.66], [-6.27, 2.68, 21.32], [-0.8, -0.48, 21.35], [-6.58, -2.32, 31.28], [-2.63, 2.67, 31.27], [-1.08, 0.87, 31.28], [-3.43, 0.41, 31.28], [-4.48, -0.5, 29.27], [-2.12, -0.04, 29.27], [-3.69, 1.77, 29.27], [-1.33, 2.23, 29.31], [-2.38, 1.31, 27.27], [-4.74, 0.86, 27.27], [-1.6, 3.58, 27.27], [-3.95, 3.13, 27.27], [-6.57, -2.31, 25.25], [-2.63, 2.69, 25.24], [-1.08, 0.86, 25.27], [-3.43, 0.41, 25.29], [-4.48, -0.49, 23.26], [-2.14, -0.06, 23.27], [-3.71, 1.77, 23.28], [-1.33, 2.24, 23.24], [-2.36, 1.33, 21.31], [-4.71, 0.86, 21.18], [-1.53, 3.6, 21.12], [-3.94, 3.11, 21.31], [-1.87, -1.41, 31.28], [-4.2, -1.86, 31.27], [-4.22, 4.5, 31.28], [-5.0, -4.13, 31.28], [-6.05, -5.03, 29.27], [-5.27, 3.58, 29.27], [-5.26, -2.77, 29.27], [-2.91, -2.31, 29.31], [-3.95, -3.22, 27.27], [-6.31, -3.67, 27.27], [-3.17, -0.95, 27.27], [-5.52, -1.41, 27.27], [-1.85, -1.41, 25.26], [-4.21, -1.86, 25.26], [-4.19, 4.5, 25.25], [-5.0, -4.13, 25.29], [-6.06, -5.03, 23.28], [-5.28, 3.59, 23.32], [-5.26, -2.77, 23.24], [-2.91, -2.31, 23.22], [-3.88, -3.27, 21.23], [-6.28, -3.7, 21.17], [-3.16, -0.96, 21.18], [-5.5, -1.41, 21.41]], "relaxed_positions_A": [[-4.72, -2.72, 7.12], [-4.72, -0.91, 8.83], [-3.15, -1.82, 8.83], [-4.72, -2.72, 10.62], [-4.71, -0.91, 12.37], [-3.14, -1.81, 12.37], [-4.71, -2.72, 14.14], [-4.72, -0.91, 15.9], [-3.15, -1.81, 15.89], [-4.7, -2.74, 17.67], [-4.69, -0.89, 19.45], [-3.14, -1.88, 19.34], [-6.29, 0.0, 7.12], [-6.29, 1.81, 8.83], [-4.72, 0.91, 8.83], [-6.29, 0.0, 10.62], [-6.29, 1.81, 12.37], [-4.71, 0.91, 12.37], [-6.29, 0.0, 14.14], [-6.29, 1.82, 15.89], [-4.71, 0.91, 15.89], [-6.3, 0.01, 17.66], [-6.29, 1.79, 19.4], [-4.74, 0.91, 19.24], [-3.15, 0.0, 7.12], [-3.15, 1.81, 8.83], [-1.57, 0.91, 8.83], [-3.14, 0.0, 10.62], [-3.14, 1.81, 12.37], [-1.57, 0.91, 12.37], [-3.14, 0.0, 14.14], [-3.14, 1.81, 15.9], [-1.58, 0.91, 15.9], [-3.15, -0.01, 17.7], [-3.16, 1.82, 19.43], [-1.53, 0.91, 19.46], [-4.72, 2.73, 7.12], [-4.72, 4.54, 8.83], [-3.15, 3.63, 8.83], [-4.72, 2.72, 10.62], [-4.71, 4.54, 12.37], [-3.14, 3.63, 12.37], [-4.71, 2.72, 14.14], [-4.72, 4.53, 15.89], [-3.14, 3.63, 15.89], [-4.71, 2.71, 17.67], [-4.69, 4.52, 19.31], [-3.12, 3.64, 19.33], [-0.01, 0.0, 7.12], [-6.29, -3.63, 8.83], [-6.29, 3.63, 8.83], [-0.0, 0.0, 10.62], [-6.29, -3.63, 12.37], [-6.29, 3.63, 12.37], [0.0, 0.0, 14.14], [-6.29, -3.63, 15.89], [-6.28, 3.63, 15.89], [-1.58, 8.17, 17.67], [-6.26, -3.63, 19.22], [-6.3, 3.64, 19.39], [-1.58, 2.73, 7.12], [-1.58, 4.54, 8.83], [-6.29, -1.82, 8.83], [-1.57, 2.72, 10.62], [-1.57, 4.54, 12.37], [-6.29, -1.81, 12.37], [-1.57, 2.72, 14.14], [-1.57, 4.54, 15.89], [-6.28, -1.81, 15.9], [-1.56, 2.73, 17.67], [-1.58, 4.59, 19.29], [-6.32, -1.83, 19.43], [-3.15, 5.45, 7.12], [-1.58, -0.91, 8.83], [-1.57, 6.35, 8.83], [-3.14, 5.45, 10.62], [-1.57, -0.91, 12.37], [-1.57, 6.35, 12.37], [-3.14, 5.44, 14.14], [-1.58, -0.91, 15.89], [-1.57, 6.36, 15.89], [-3.15, 5.44, 17.64], [-1.59, -0.94, 19.37], [-1.6, 6.36, 19.29], [-4.99, 2.22, 31.28], [-7.33, 1.77, 31.28], [-5.78, -0.03, 31.28], [-1.84, 4.95, 31.28], [-2.9, 4.05, 29.27], [-6.82, -0.95, 29.27], [-2.11, 6.31, 29.27], [-6.03, 1.32, 29.31], [-7.08, 0.41, 27.27], [-3.16, 5.41, 27.27], [-6.3, 2.68, 27.27], [-0.8, -0.49, 27.27], [-4.99, 2.23, 25.28], [-7.35, 1.76, 25.23], [-5.77, -0.04, 25.24], [-1.84, 4.95, 25.28], [-2.9, 4.05, 23.1], [-6.85, -0.93, 23.21], [-2.16, 6.28, 23.18], [-6.05, 1.32, 23.23], [-7.07, 0.45, 21.11], [-3.13, 5.42, 20.69], [-6.28, 2.68, 21.28], [-0.79, -0.48, 21.33], [-6.57, -2.32, 31.28], [-2.62, 2.68, 31.28], [-1.06, 0.88, 31.28], [-3.42, 0.42, 31.28], [-4.47, -0.49, 29.27], [-2.11, -0.04, 29.27], [-3.68, 1.78, 29.27], [-1.32, 2.23, 29.31], [-2.37, 1.32, 27.27], [-4.73, 0.87, 27.27], [-1.58, 3.59, 27.27], [-3.94, 3.14, 27.27], [-6.55, -2.31, 25.23], [-2.62, 2.71, 25.23], [-1.07, 0.87, 25.26], [-3.42, 0.42, 25.3], [-4.46, -0.49, 23.25], [-2.14, -0.06, 23.25], [-3.7, 1.78, 23.28], [-1.32, 2.24, 23.23], [-2.37, 1.33, 21.3], [-4.69, 0.88, 21.21], [-1.53, 3.6, 21.05], [-3.95, 3.13, 21.29], [-1.85, -1.41, 31.28], [-4.19, -1.86, 31.28], [-4.2, 4.51, 31.28], [-4.99, -4.12, 31.28], [-6.04, -5.03, 29.27], [-5.25, 3.59, 29.27], [-5.25, -2.76, 29.27], [-2.89, -2.31, 29.31], [-3.94, -3.22, 27.27], [-6.3, -3.67, 27.27], [-3.15, -0.95, 27.27], [-5.51, -1.4, 27.27], [-1.84, -1.4, 25.25], [-4.19, -1.86, 25.24], [-4.17, 4.51, 25.23], [-4.99, -4.13, 25.29], [-6.06, -5.03, 23.28], [-5.27, 3.6, 23.28], [-5.25, -2.76, 23.22], [-2.9, -2.31, 23.17], [-3.92, -3.24, 21.15], [-6.29, -3.71, 21.19], [-3.17, -0.94, 21.13], [-5.51, -1.4, 21.38]], "largest_force_eV_per_A": 0.039}, "run_times": ["structure search with the learned potential PET-MAD and D3 (156 atoms): 161 s on 16 vCPUs (AMD EPYC).", "r²SCAN+rVV10 relaxation of a slab in our DFT code, 5 runs (72 to 156 atoms): 52 to 448 s each on 16 vCPUs (Intel Xeon).", "r²SCAN+rVV10 single point of a slab in our DFT code, 2 runs (156 atoms): 552 to 906 s each on 60 vCPUs (Intel Xeon).", "r²SCAN+rVV10 single point of a slab in our DFT code, 3 runs (72 to 84 atoms): 122 to 189 s each on 16 vCPUs (Intel Xeon)."]}